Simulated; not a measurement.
{"formula": "CaMoF5", "space_group": "P2_1/c", "property": "band gap and magnetic moments under pressure", "method": {"name": "r²SCAN+U (U = 2.7 eV on Mo), from cells of slightly less and more volume with the shape and atoms relaxed, at 0 K", "program": "dft", "known_error": "In our tests of r²SCAN on nine mostly stiff crystals without moments, the gap's dE/d ln V was on average 1.0 eV from the measured one and its dE/dP 7 meV per GPa, though a soft crystal's error per GPa can be many times that, and those tests say nothing of a magnet's slopes."}, "notes": ["The remaining notes are on the crystal's structure and ground state.", "The gap in r²SCAN+U may be too narrow, but a U on Mo or W can also open a gap in a crystal that is really a metal.", "r²SCAN+U can choose the wrong magnetic order, or give one to a crystal that really has none."], "caution": "Some of these results are doubtful; see the notes after them.", "structure": {"cell": {"a": 5.531, "b": 10.665, "c": 7.755, "beta": 109.42}, "sites": [["Ca", "4e", 0.0313, 0.0172, 0.2538], ["Mo", "4e", 0.3914, 0.2452, 0.6015], ["F", "4e", 0.0907, 0.1167, 0.5547], ["F", "4e", 0.1436, 0.1058, -0.0009], ["F", "4e", 0.3019, 0.6413, 0.3561], ["F", "4e", 0.3636, 0.1803, 0.343], ["F", "4e", 0.3776, 0.5974, 0.7959]], "relaxed_in": "r²SCAN+U (U = 2.7 eV on Mo)", "starting_structure": "a calculated one from the Alexandria database"}, "values": {"gap_slope_with_pressure_meV_per_GPa": null, "gap_slope_with_log_volume_eV": null, "least_direct_gap_slope_with_log_volume_eV": -1.93, "log_moment_slope_with_log_volume": 0.01, "hydrostatic_bulk_modulus_GPa": 36.0}, "ground_state": {"method": "r²SCAN+U", "program": "dft", "energy_above_hull_meV_per_atom": 37, "band_gap_eV": 3.98, "magnetic_order": "ferromagnetic", "kind_of_order_is_decided_in_this_method": false}, "notes_on_the_results": {"notes": ["With 2% less and more volume (steps of 0.02 in ln V), and the shape and atoms relaxed, in the same magnetic order, the pressure changes by +0.57 and −0.87 GPa, which is a bulk modulus of 36.0 GPa. Each 1% of volume changes a by 1.03%, b by −0.23% and c by 0.31%, and the angles too.", "The r²SCAN+U gap changes by +50 meV when squeezed and by −41 meV when stretched. Those make no single slope, as the top of the valence bands moves to another k-point when squeezed. The squeezed side alone gives a dE/d ln V of −2.51 eV and the stretched side −2.04, and neither counts as a result.", "The least direct gap changes by +40 meV when squeezed and by −37 meV when stretched, so its dE/d ln V is −1.93 eV and its dE/dP is 53.7 meV per GPa.", "The integral of the spin density's size, which is 0.44 μB per atom, changes by −0.01% when squeezed and by +0.02% when stretched, so d ln m/d ln V is 0.01. The net moment doesn't change.", "The remaining notes are on the crystal's structure and ground state.", "Another structure of this formula, one from the Materials Project in space group C2/c, lies 5 meV per atom below the crystal.", "The magnetic order is undecided, since the lowest states are too close to rank with confidence.", "The gap depends on the order: in r²SCAN+U and on the same k-points, another state, with opposed spins and no net moment, has a gap that is 0.09 eV wider."]}, "run_times": {"this_property": ["r²SCAN+U relaxation in a fixed cell, 9 runs (28 atoms, 90 k-points, spin-polarised): from 37 s (3 steps) to 1.9 min (5 steps) on 16 vCPUs, summing to 9.0 min.", "r²SCAN+U single point with band energies, 3 runs (28 atoms, 90 k-points, spin-polarised): from 23 s to 35 s (both of those: bands at 37 k-points) on 16 vCPUs (AMD EPYC), summing to 84 s.", "Together these used 2.8 vCPU-hours."]}}